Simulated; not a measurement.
{"formula": "Y3Ni2Rh4", "space_group": "P-1", "property": "relaxed structure and formation energy", "method": {"name": "r²SCAN", "program": "dft", "known_error": "On alloys and other crystals with few anions or none in our tests, it missed measured formation enthalpies by 0.05 eV per atom and volumes by 1.5% on average. Its competing phases and elements may have used any of our builds. Put on one zero, their energies agreed within 0.13 meV per atom in nine of ten, but about one magnetic run in fifty ended in another state."}, "notes": ["A learned potential took the relaxation's first steps, and DFT finished it. No distortion of lower symmetry was looked for, except any that an order of spins or orbitals brings, so the crystal may be unstable against one.", "The hull is built from a list of measured and predicted phases of these elements, in the same method. Most of those were relaxed by a learned potential and then loosely by DFT, which in a few left the potential's cell as it was.", "In our tests the cohesive energies of 22 transition metals missed by 0.4 eV per atom on average, and a compound carries its elements' errors in proportion.", "The states at the Fermi level are averaged over about 0.1 eV.", "A label such as Y1 counts that element's sites, in the structure's order.", "The formation energy is relative to hcp Y (ferromagnetic in r²SCAN, unlike the real metal; the moments lower that metal by about 40 meV per Y atom), ferromagnetic fcc Ni and fcc Rh.", "Our list of phases has no other structure of this formula, so none was compared."], "values": {"formation_energy_eV_per_atom": -0.66, "energy_above_hull_meV_per_atom": 12, "cohesive_energy_eV_per_atom": 5.49, "band_gap_eV": 0.0, "states_at_fermi_level_per_eV_per_atom": 0.72, "unenhanced_sommerfeld_coefficient_mJ_per_K2_per_mol_of_atoms": 1.69, "density_g_per_cm3": 8.78, "volume_Å3_per_atom": 16.72, "magnetic_order": "none", "dimensions_of_bonding": 3, "is_polar": false, "nearest_neighbours_Å": {"Ni–Rh": 2.54, "Ni–Ni": 2.55, "Y–Rh": 2.94}, "neighbours": {"Y1": "8 Rh at 2.97 to 3.12 Å, 4 Ni (1 at 3.08, 2 at 3.10 and 1 at 3.13 Å) and 4 Y at 3.14 to 3.23 Å", "Y2": "9 Rh at 2.96 to 3.11 Å, 3 Ni (1 at 3.09, 1 at 3.11 and 1 at 3.13 Å) and 4 Y (1 at 3.14, 1 at 3.22 and 2 at 3.23 Å)", "Y3": "7 Rh at 2.94 to 3.10 Å, 5 Ni at 2.95 to 3.15 Å and 4 Y at 3.14 to 3.22 Å", "Ni1 and Ni2": "2 Ni at 2.55 Å, 4 Rh at 2.56 to 2.65 Å and 6 Y at 2.95 to 3.15 Å [icosahedron]", "Ni3": "6 Rh at 2.54 to 2.58 Å and 6 Y at 3.08 to 3.13 Å [icosahedron]", "Rh1": "4 Ni (2 at 2.57 and 2 at 2.65 Å), 2 Rh at 2.68 Å and 6 Y (2 at 2.98, 2 at 3.04 and 2 at 3.06 Å) [icosahedron]", "Rh2, Rh3 and Rh5": "2 Ni at 2.54 to 2.57 Å, 4 Rh at 2.64 to 2.68 Å and 6 Y at 2.96 to 3.11 Å [icosahedron]", "Rh4": "3 Ni (1 at 2.56, 1 at 2.57 and 1 at 2.58 Å), 3 Rh at 2.68 Å and 6 Y at 2.94 to 3.12 Å [icosahedron]"}, "lowest_mixture_of_other_formulas": [{"formula": "YRh2", "space_group": "Fd-3m", "share_of_atoms": 0.467, "formation_energy_eV_per_atom": -0.774, "structure_is_from": "the Materials Project"}, {"formula": "YNi5", "space_group": "P6/mmm", "share_of_atoms": 0.267, "formation_energy_eV_per_atom": -0.292, "structure_is_from": "the Materials Project"}, {"formula": "YRh", "space_group": "Pm-3m", "share_of_atoms": 0.267, "formation_energy_eV_per_atom": -0.874, "structure_is_from": "the Materials Project"}], "energy_above_that_mixture_meV_per_atom": 12}, "structure": {"cell": {"a": 5.095, "b": 5.145, "c": 12.977, "alpha": 87.98, "beta": 88.84, "gamma": 62.3}, "sites": [["Y", "2i", 0.1599, 0.1664, 0.2082], ["Y", "2i", 0.1669, 0.1714, 0.4568], ["Y", "2i", 0.4957, 0.5094, 0.1235], ["Ni", "1a", 0, 0, 0], ["Ni", "1d", 0.5, 0, 0], ["Ni", "2i", 0.3385, 0.33, 0.6672], ["Rh", "1c", 0, 0.5, 0], ["Rh", "1h", 0.5, 0.5, 0.5], ["Rh", "2i", 0.1609, 0.6696, 0.3316], ["Rh", "2i", 0.1825, 0.1566, 0.8361], ["Rh", "2i", 0.3372, 0.8304, 0.6672]], "relaxed_in": "r²SCAN", "before_relaxation": {"source": "a guess, made by putting other elements into another crystal's structure, and relaxing or resizing it with learned potentials", "space_group": "P-1", "cell": {"a": 5.099, "b": 5.158, "c": 12.972, "alpha": 88.26, "beta": 88.86, "gamma": 62.05}, "sites": [["Y", "2i", 0.1597, 0.1672, 0.2081], ["Y", "2i", 0.1658, 0.1705, 0.457], ["Y", "2i", 0.4957, 0.5071, 0.1238], ["Ni", "1a", 0, 0, 0], ["Ni", "1d", 0.5, 0, 0], ["Ni", "2i", 0.3417, 0.3287, 0.6679], ["Rh", "1c", 0, 0.5, 0], ["Rh", "1h", 0.5, 0.5, 0.5], ["Rh", "2i", 0.1583, 0.6703, 0.3318], ["Rh", "2i", 0.1821, 0.1566, 0.836], ["Rh", "2i", 0.34, 0.8291, 0.6674]]}}, "notes_on_the_results": {"notes": ["The relaxed crystal is itself among the listed phases, one built by analogy with a form of Ho₃Ni₂Ru₄.", "No lower state came from starting with parallel or opposed spins."]}, "run_times": {"relaxation_and_ground_state": ["The learned potential PET-OMat, first guess at the structure, which DFT may not use (18 atoms): 7 s on 4 vCPUs (AMD EPYC).", "r²SCAN single point, 14 runs: from 13 s (18 atoms, 40 k-points, spin-polarised) to 5.4 min (36 atoms, 80 k-points, spin-polarised, light settings) on 16 vCPUs, summing to 15 min.", "r²SCAN relaxation (18 atoms, 140 k-points, 5 steps): 31 s on 16 vCPUs (Intel Xeon).", "r²SCAN single point with band energies (18 atoms, 192 k-points, bands at 439 k-points): 97 s on 16 vCPUs (Intel Xeon).", "Together these used 4.7 vCPU-hours."]}}